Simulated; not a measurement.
{"molecule": "GaH(OiPr)", "what": "The cross section and rate for the ionisation of hydrido(isopropoxo)gallium by electrons, with its polarisability, in the gas", "formula": "C3H8GaO", "ligands": {"OiPr": "isopropoxo"}, "about": "Each species is calculated as one molecule in vacuum, in its lowest form found. Molecules are chosen to fill series, and some have never been made.", "series": ["The ions of MH(OiPr), in the gas", "The ions of Ga(OiPr)X, in the gas", "The ions of GaHX, in the gas", "The ions of GaHₙ(OiPr), in the gas", "The ions of GaH₂₋ₙ(OiPr)ₙ, in the gas"], "method": {"structure": "The lowest form found of the neutral, a doublet, from starts that the learned potential OrbMol-v2 proposed. It was relaxed in ωB97X-D3(BJ), in PySCF.", "cross_section": "The binary-encounter-Bethe (BEB) model of Kim and Rudd (Phys. Rev. A 50, 3954), a formula with no fitted constant, on the binding and kinetic energies of Hartree–Fock orbitals from PySCF 2.15.1. Those are in def2-TZVP. The level with the largest share (99%) of the orbital that ωB97X-D3(BJ)'s ion lacks is moved to ωB97M-V's vertical ionisation energy, as is any that lies above that, and the others keep Hartree–Fock's energies, which are often too deep. The rates depend strongly on those levels, so they're rougher than the peak. It's the total over all the ions that a collision gives, but leaves out excitation followed by autoionisation. Orbitals of like energies are listed together. Atoms beyond Ne have that basis uncontracted, and SBKJC core potentials, after Huo and Kim (Chem. Phys. Lett. 319, 576). Ionisation from those cores is left out.", "on_G₀W₀'s_levels": "The same sum, on ωB97X-D3(BJ)'s orbitals in that basis, with their binding energies from PySCF's G₀W₀ (density-fitted, by analytic continuation), and with no level moved. Each estimates a band of the photoelectron spectrum, without spin–orbit coupling, though beyond about 20 eV a real band often breaks up into satellites. Levels that DFT puts deeper than 40 eV only keep DFT's energies, and are marked so. A level's make-up is Löwdin's, in the free atoms' orbitals. Each spin has levels of its own, which only roughly stand for the ion's multiplets.", "dipole_and_polarisability": "ωB97M-V without its VV10 term, in PySCF, with all electrons in x2c-TZVPPall and diffuse functions. The polarisability is the electronic part alone, from the dipole in small static fields."}, "checks_against_measurements": ["On 13 measured peak cross sections of main-group molecules (etchants, CO2 and halides of Si, Ga, Ge and Sn), BEB on Hartree–Fock's levels is off by a mean of 1.54 Å² (20.6%), and it misses the limits that were set beforehand (20% in values, 50% in their differences, and 85% of those with the right sign). Its mean signed error is -9.8%, and its largest is 3.71 Å². Its differences between related molecules are 38% off, and 10 of the 11 that are clearly not zero have the right sign. On those 13, BEB on G₀W₀'s levels is off by 22.7%, and misses the limits too. On 7 more (alcohols, oxides of nitrogen and C2H2), which are too few to judge, the two are off by 12.5% and 20.6%, or 16.1% and 19.5% with a rough value for SiMe4.", "The rates, and the cross sections away from the peak, aren't checked.", "On 240 measured photoelectron bands up to 20 eV, of 50 small closed-shell molecules with no metal (matched in order), G₀W₀ is off by a mean of 0.24 eV (1.6%) and at most 1.0 eV, which passes the limit of 3% that was set beforehand. On 58 measured first bands of closed shells, many with heavy atoms, G₀W₀ is off by a mean of 0.15 eV (1.3%) and at most 0.5 eV, which passes the limit of 3% that was set beforehand. Radicals' aren't checked.", "On 16 measured polarisabilities (of hydrides, halides, three metallocenes and OsO4), ωB97M-V is off by a mean of 0.31 Å³ (3.6%), which passes the limit of 6% that was set beforehand, as do its trends. It had no case like this one, so this counts as unchecked."], "vertical_ionisation_energy_eV": {"ωB97M-V": 7.83, "PBE0-D3(BJ)": 7.79, "r²SCAN-D4": 7.81, "B2GP-PLYP-D3(BJ)": 7.74, "CCSD(T)": 7.76}, "Hartree–Fock_orbitals_[binding_eV,kinetic_eV,electrons]": [[8.5, 26.4, 1, "moved to the ionisation energy"], [11.3, 44.1, 1], [11.5, 53.8, 2], [12.1, 40.9, 1], [12.6, 33.1, 1], [13.7, 34.3, 2], [13.7, 37.0, 2], [14.1, 34.2, 1], [14.7, 26.9, 2], [15.0, 32.2, 1], [15.5, 28.0, 1], [16.1, 34.7, 2], [17.0, 37.2, 2], [17.5, 31.7, 2], [21.5, 41.0, 2], [25.4, 35.1, 2], [27.9, 47.2, 2], [31.9, 346.7, 10], [35.8, 84.2, 2], [123.2, 166.7, 6], [179.1, 88.6, 2], [305.7, 436.0, 6], [558.5, 794.5, 2]], "BEB_cross_section_Å²": {"8 eV": 0.0216, "10 eV": 0.295, "12 eV": 0.601, "15 eV": 1.62, "20 eV": 4.29, "30 eV": 8.29, "50 eV": 11.8, "70 eV": 12.7, "100 eV": 12.5, "200 eV": 10.2, "500 eV": 6.23, "1000 eV": 3.88}, "its_peak": {"eV": 78, "Å²": 12.7}, "BEB_rate_coefficient_for_Maxwellian_electrons_m³_per_s": {"kT = 2 eV": {"value": 4e-16, "with_the_methods'_highest_and_lowest_ionisation_energies": [4e-16, 4.1e-16]}, "kT = 3 eV": {"value": 2.7e-15, "with_the_methods'_highest_and_lowest_ionisation_energies": [2.7e-15, 2.7e-15]}, "kT = 5 eV": {"value": 1.6e-14, "with_the_methods'_highest_and_lowest_ionisation_energies": [1.6e-14, 1.6e-14]}, "kT = 10 eV": {"value": 8.4e-14, "with_the_methods'_highest_and_lowest_ionisation_energies": [8.4e-14, 8.4e-14]}}, "on_G₀W₀'s_levels": {"G₀W₀_levels_[binding_eV,kinetic_eV,electrons,make-up]": [[7.9, 30.8, 1, "38% Ga 4p, 27% Ga 4s"], [10.2, 57.6, 2, "66% O 2p, 22% C 2p"], [10.4, 48.5, 1, "48% O 2p, 20% H 1s"], [11.0, 44.8, 1, "38% O 2p, 24% H 1s"], [12.1, 39.9, 1, "32% H 1s, 22% O 2p"], [12.7, 42.9, 1, "31% H 1s, 28% O 2p"], [12.9, 34.0, 3, "54% C 2p, 33% H 1s"], [13.1, 35.4, 1, "36% H 1s, 34% C 2p"], [14.0, 27.5, 2, "59% C 2p, 38% H 1s"], [14.2, 30.0, 1, "41% C 2p, 31% H 1s"], [14.5, 28.0, 1, "39% C 2p, 33% H 1s"], [14.8, 33.7, 2, "62% C 2p"], [15.8, 36.6, 2, "44% C 2p, 20% O 2p"], [16.1, 32.8, 2, "53% C 2p, 21% H 1s"], [19.4, 44.6, 2, "25% H 1s, 24% C 2s"], [22.6, 36.2, 2, "48% C 2s, 33% H 1s"], [24.4, 106.2, 2, "38% C 2s"], [26.3, 296.4, 2, "82% Ga 3d"], [26.3, 348.1, 8, "98% Ga 3d"], [30.2, 73.9, 2, "60% O 2s"], [105.2, 165.6, 6, "100% Ga 3p", "DFT's"], [156.0, 87.9, 2, "100% Ga 3s", "DFT's"], [279.8, 435.5, 6, "99% C 1s", "DFT's"], [522.4, 793.8, 2, "100% O 1s", "DFT's"]], "BEB_cross_section_Å²": {"8 eV": 0.0068, "10 eV": 0.247, "12 eV": 0.741, "15 eV": 2.11, "20 eV": 5.22, "30 eV": 9.63, "50 eV": 13.3, "70 eV": 14.2, "100 eV": 13.9, "200 eV": 11.3, "500 eV": 6.94, "1000 eV": 4.32}, "its_peak": {"eV": 76, "Å²": 14.2}, "BEB_rate_coefficient_for_Maxwellian_electrons_m³_per_s": {"kT = 2 eV": 4.5e-16, "kT = 3 eV": 3.2e-15, "kT = 5 eV": 1.9e-14, "kT = 10 eV": 9.8e-14}, "agreement": "Its first level, at 7.94 eV, is 1% above ωB97M-V's vertical ionisation energy. Its peak is 12% above that on Hartree–Fock's levels, and its rate at kT = 3 eV is 19% above theirs."}, "in_ωB97M-V": {"dipole_moment_D": 1.42, "mean_polarisability_Å³": 11.6}, "atoms_in_ωB97X-D3(BJ)_Å": "Ga 0.000 0.000 0.000; H 0.549 -0.150 1.494; C -0.113 -1.449 -3.056; C 1.046 -0.555 -2.621; C 0.899 0.872 -3.142; O 1.198 -0.567 -1.211; H 0.010 -2.462 -2.645; H -0.172 -1.521 -4.154; H -1.071 -1.039 -2.689; H 1.983 -0.979 -3.028; H 1.736 1.495 -2.792; H -0.044 1.317 -2.777; H 0.882 0.896 -4.243", "run_times": ["ωB97X-D3(BJ) relaxations of a neutral species, with its vibrations, and its single points in four functionals and with spin–orbit coupling, and its ions at that structure, its Hartree–Fock orbitals and its dipole in small fields, in PySCF (13 atoms): 686 s on 4 vCPUs (AMD EPYC).", "ωB97X-D3(BJ) single points of a neutral and its cation, with the neutral's Hartree–Fock orbitals and G0W0 levels, in PySCF (13 atoms): 136 s on 4 vCPUs (AMD EPYC)."]}